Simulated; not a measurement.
{"formula": "CsLaMgSe3", "space_group": "Cmcm", "property": "Bader charges", "method": {"name": "r²SCAN+rVV10, with Bader's analysis of the density", "program": "our DFT code", "known_error": "In our tests on over 100 crystals, our DFT code's and VASP's mean charges of an element differed by 0.01 e in the median, and by about 0.3 e at most, in perchlorates, where our DFT code's match a calculation with all the electrons."}, "notes": ["Sites are numbered by element in the order of the structure's list, and are given only where an element's atoms differ by 0.05 e or more.", "A Bader charge is not an oxidation state: in a salt it's usually smaller, and in an alloy it also counts how the atoms share the space.", "Our own script averages the atoms' charges, and gives any maximum of the density on a bond between two like atoms of a non-metal or metalloid to those atoms.", "The remaining notes are on the crystal's structure and ground state.", "The gap in r²SCAN+rVV10 is typically 20 to 30% too narrow, by our tests."], "values": {"mean_charges_e": {"Cs": 0.81, "La": 1.85, "Mg": 1.63, "Se": -1.43}, "charges_of_unlike_sites_e": {"Se1": -1.49, "Se2": -1.4}, "mean_basin_volumes_Å3": {"Cs": 40.0, "La": 22.1, "Mg": 6.6, "Se": 44.1}}, "structure": {"cell": {"a": 4.419, "b": 15.62, "c": 11.677}, "sites": [["Cs", "4c", 0, 0.2602, 0.25], ["La", "4a", 0, 0, 0], ["Mg", "4c", 0, 0.5399, 0.25], ["Se", "4c", 0, 0.9468, 0.25], ["Se", "8f", 0, 0.3778, 0.5629]], "relaxed_in": "r²SCAN+rVV10", "starting_structure": "a calculated one from the Alexandria database"}, "ground_state": {"method": "r²SCAN+rVV10", "program": "our DFT code", "energy_above_hull_meV_per_atom": 24, "magnetic_order": "none"}, "run_times": {"this_property": ["Our DFT code, r²SCAN+rVV10 single point with Bader charges (12 atoms, 120 k-points): 36 s on 4 vCPUs (AMD EPYC)."]}}